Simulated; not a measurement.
{"formula": "Cs2LiIr(CN)6", "space_group": "Fm-3m", "property": "refractive index and optical absorption", "method": {"name": "r²SCAN by independent particles, moved to HSE06's gap, without excitons, local fields, phonons or spin–orbit coupling", "program": "dft", "known_error": "In our tests on 54 crystals with direct gaps over 1.2 eV, it missed the refractive index measured below the gap by 3% on average, while Abbe numbers were about a quarter too high, and absorption near the edge was often only half the measured."}, "notes": ["If this gap lies between the filled and the empty d levels of Ir, excitations within that shell can absorb light far below it.", "The onsets share the error of HSE06's gap. In our tests on nine compounds of Pd, Pt or Ir without moments, none an oxide, fluoride or chloride, HSE06 missed the measured gap by 0.3 eV on average, either way.", "Coordinates of k are in the reciprocal axes of the conventional cell.", "The remaining notes are on the crystal's structure and ground state.", "The gap in r²SCAN is typically 20 to 30% too narrow, by our tests.", "With spin–orbit coupling a gap in r²SCAN is usually too narrow, so it needn't be nearer the real one than the gap without."], "caution": "Some of these results are doubtful; see the notes after them.", "values": {"refractive_index_at_long_wavelengths": 1.69, "electronic_permittivity": 2.87, "refractive_index_at_589_nm": 1.72, "abbe_number": 43, "onset_of_direct_absorption_at_1_per_μm_eV": 7.11, "onset_above_band_gap_eV": 0.44, "onset_of_direct_absorption_at_10_per_μm_eV": 7.11, "direct_absorption_at_589_nm_per_μm": 0, "efficiency_of_an_ideal_solar_cell_0.5_μm_thick_by_direct_absorption_percent": 0.0}, "structure": {"cell": {"a": 10.719}, "sites": [["Cs", "8c", 0.25, 0.25, 0.25], ["Li", "4a", 0, 0, 0], ["Ir", "4b", 0.5, 0.5, 0.5], ["C", "24e", 0.3127, 0, 0], ["N", "24e", 0.2043, 0, 0]], "relaxed_in": "r²SCAN", "starting_structure": "a measured one from the Crystallography Open Database"}, "ground_state": {"method": "r²SCAN", "program": "dft", "energy_above_hull_meV_per_atom": 14, "magnetic_order": "none"}, "notes_on_the_results": {"notes": ["Every transition is moved up by 1.02 eV, which makes the least direct gap 7.11 eV, as in HSE06. The band gap in HSE06 is 6.68 eV, and without phonons nothing is absorbed between the two.", "The transition across r²SCAN's least direct gap, at a point near k = (0.67, 0, 0), is allowed: its Kane energy 2|p|²/m is 2.06 eV, as a mean over polarisations. That is summed over the 2 transitions within about 0.03 eV of the lowest.", "Up to 14 eV, the mean ε₂, smoothed, has peaks of 5.7 at 7.3 eV, 6.6 at 8.7 eV, 4.4 at 9.7 eV and 2.2 at 12.7 eV.", "Spin–orbit coupling, which is left out, narrows the least direct gap by 0.30 eV, and may move the onsets by as much."]}, "run_times": {"this_property": ["HSE06 single point with band energies (16 atoms, 16 k-points, bands at 4 k-points): 14 s on 16 vCPUs (AMD EPYC).", "r²SCAN single point with independent-particle optics, 2 runs (16 atoms, 4×4×4 k-mesh): 11 s (1 k-point for the optics, 45 empty bands) and 1.7 min (70 empty bands) on 4 vCPUs (AMD EPYC).", "Together these used 11 vCPU-minutes."]}}